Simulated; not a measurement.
{"series": "Interstitials at the 30° Shockley partial in diamond", "what_changes": "the defect", "about": "These values are gathered from the members' own records, and the series may have further members that aren't given here. A pair of members is compared in the methods that have both. The methods disagree on it if two put it in opposite orders, each by more than any stated margin, and it's otherwise too close to tell if one is within that margin. Signs are counted likewise. A percentage is null where the mean size is within the margin. Agreement between methods doesn't show that they're right.", "quantities": [{"quantity": "the binding energy at the best place found, with the Fermi level at mid-gap unless a note says otherwise, in eV (positive for attraction)", "methods_and_checks": ["Plane-wave PAW DFT, on periodic arrays of dislocations 1 to 4 nm apart. r²SCAN relaxed the structures, and the other methods are single points. This kind of calculation missed its small check against measurements. In Si, r²SCAN binds neutral O 44% and neutral B 90% more strongly than measured, and neutral Au 53% more weakly, though measurements average over sites. A weaker check of sites, mostly against images of nitride alloys, passed with 9 of 10: in eight cases in GaN, AlN and diamond (four from one experiment) r²SCAN puts the solute on the observed side of the core, as its size alone would, and in GaN it picks the dislocation that gathers more Al, but not the one that gathers more Mg. Binding energies in other hosts, and the charge levels, are unchecked."], "members": [{"member": "H", "note": "Its record lists doubts.", "r²SCAN": 3.1, "HSE06": 3.07, "dielectric-dependent r²SCAN hybrid": 3.17}, {"member": "He", "r²SCAN": 3.46, "HSE06": 3.41, "dielectric-dependent r²SCAN hybrid": 3.49}, {"member": "Li", "note": "Its charge is +1 at the core and +1 in the perfect crystal.", "r²SCAN": 2.8, "HSE06": 2.78, "dielectric-dependent r²SCAN hybrid": 2.81}, {"member": "B", "note": "Its charge is 0 at the core and −1 in the perfect crystal. Its record lists doubts.", "r²SCAN": 6.47, "HSE06": 6.6, "dielectric-dependent r²SCAN hybrid": 6.53}, {"member": "C", "r²SCAN": 4.72, "HSE06": 4.96, "dielectric-dependent r²SCAN hybrid": 4.73}, {"member": "N", "r²SCAN": 4.34, "HSE06": 4.37, "dielectric-dependent r²SCAN hybrid": 4.43}, {"member": "O", "r²SCAN": 5.0, "HSE06": 4.97, "dielectric-dependent r²SCAN hybrid": 5.06}, {"member": "Na", "note": "Its charge is +1 at the core and +1 in the perfect crystal.", "r²SCAN": 9.1, "HSE06": 9.17, "dielectric-dependent r²SCAN hybrid": 9.24}], "agreement": {"margin": 0.03, "all methods": {"on_each_member's_sign": {"agree": 8, "disagree": 0}, "on_each_pair's_order": {"agree": 27, "disagree": 0, "too_close_to_tell": 1}}, "HSE06 against r²SCAN": {"on_each_member's_sign": {"agree": 8, "disagree": 0}, "on_each_pair's_order": {"agree": 27, "disagree": 0, "too_close_to_tell": 1}, "mean_difference": 0.0425, "mean_absolute_difference_as_percent_of_the_mean_size": 1.5, "mean_absolute_difference_in_changes_between_members_as_percent_of_their_mean_size": 4.8}, "dielectric-dependent r²SCAN hybrid against r²SCAN": {"on_each_member's_sign": {"agree": 8, "disagree": 0}, "on_each_pair's_order": {"agree": 28, "disagree": 0}, "mean_difference": 0.0588, "mean_absolute_difference_as_percent_of_the_mean_size": 1.2, "mean_absolute_difference_in_changes_between_members_as_percent_of_their_mean_size": 2.2}}}]}